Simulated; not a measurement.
{"formula": "MgZr2Zn", "space_group": "P4mm", "property": "electric field gradients and quadrupole couplings", "method": {"name": "r²SCAN", "program": "dft", "known_error": "In our tests on 74 crystals, none a known magnet or with a U, 83 quadrupole couplings lay typically 10% from the measured ones, but small ones can be far off, and in four salts with nearly degenerate d orbitals Fe's Mössbauer splittings were mostly 1.6 to 3 times too large."}, "notes": ["The gradients are for atoms at rest. Vzz is the tensor's principal value of largest size. A coupling is the size of eQVzz/h, for the isotope's tabulated quadrupole moment Q (Stone, IAEA, INDC(NDS)-0833, 2021). A site's number counts its element's sites in the structure's order.", "The gradients are those of the magnetic state, whose order, uneven filling of the orbitals or slight distortion can give a site a gradient or an asymmetry that the structure's symmetry forbids. Where it makes a site's atoms differ, the largest is given. An NQR line leaves out the hyperfine field of that order, which would split it."], "caution": "Some of these results are doubtful; see the notes after them.", "structure": {"cell": {"a": 3.139, "c": 8.33}, "sites": [["Mg", "1a", 0, 0, 0], ["Zr", "1a", 0, 0, 0.4377], ["Zr", "1b", 0.5, 0.5, 0.7115], ["Zn", "1b", 0.5, 0.5, 0.2073]], "relaxed_in": "r²SCAN", "starting_structure": "a calculated one from the Open Quantum Materials Database"}, "values": {"sites": {"Mg": {"Vzz_1e21_V_per_m2": -0.55, "asymmetry": 0.0, "isotope": "25Mg", "quadrupole_coupling_size_MHz": 2.66, "highest_NQR_line_MHz": 0.798}, "Zr1": {"Vzz_1e21_V_per_m2": -0.83, "asymmetry": 0.0, "isotope": "91Zr", "quadrupole_coupling_size_MHz": 3.54, "highest_NQR_line_MHz": 1.06}, "Zr2": {"Vzz_1e21_V_per_m2": 0.46, "asymmetry": 0.0, "isotope": "91Zr", "quadrupole_coupling_size_MHz": 1.95, "highest_NQR_line_MHz": 0.585}, "Zn": {"Vzz_1e21_V_per_m2": -0.71, "asymmetry": 0.0, "Vzz_axis": "along c", "isotope": "67Zn", "quadrupole_coupling_size_MHz": 2.11, "highest_NQR_line_MHz": 0.632}}}, "ground_state": {"method": "r²SCAN", "program": "dft", "energy_above_hull_meV_per_atom": 56, "magnetic_order": "ferromagnetic", "kind_of_order_is_decided_in_this_method": false}, "notes_on_the_results": {"notes": ["At Mg, Zr1 and Zr2, a coarser mesh of k-points may change the gradient by up to a quarter, or by 0.04 × 10²¹ V/m² where it is small.", "The remaining notes are on the crystal's structure and ground state.", "The magnetic order is undecided, since the lowest states are too close to rank with confidence. DFT often gives a metal weak moments that the real one lacks, so this one's may not be real."]}, "run_times": {"this_property": ["r²SCAN single point with electric field gradients, 2 runs (4 atoms, spin-polarised): 25 s (4,732 k-points) and 1.7 min (12,168 k-points) on 16 vCPUs."]}}